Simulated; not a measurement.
{"formula": "NaBr", "space_group": "Fm-3m", "property": "a first look at the phonon spectrum and its stability", "method": {"name": "harmonic phonons in a learned potential, starting from the crystal as relaxed in r²SCAN+rVV10", "program": "the learned potential PET-MAD", "settings": {"potential": "PET-MAD"}, "run_in": "PET-MAD", "by_quantity": ["standard entropy: PET-MAD, harmonic, on a structure that the potential relaxed and DFT didn't, at 298 K", "heat capacity: PET-MAD, harmonic, at constant volume, on a structure that the potential relaxed and DFT didn't, at 298 K", "highest phonon at Γ without LO–TO splitting: PET-MAD, harmonic, on a structure that the potential relaxed and DFT didn't"], "in_general": "The potential, and not DFT, relaxes the crystal. Force constants come from moving each atom in a supercell. A potential has no electric fields or spins, so the LO–TO splitting is missing. In PET-MAD, 14 of 217 non-magnetic crystals known at room temperature have imaginary modes, and nine in ten of the stable ones' entropies lie within 8% of measured ones (CRC Handbook; Robie and Hemingway, 1995). The potential gives the forces, and no DFT is run. Our own scripts relax the crystal, and find the force constants and frequencies at the calculated wavevectors. phonopy interpolates, and the scripts sum over its modes."}, "notes": ["Harmonic phonons in the learned potential PET-MAD, which learned r²SCAN, from moving each atom in a supercell at least 20 Å across. The potential itself relaxed the crystal, to 26.32 Å³ per atom, and every value here is for that structure, which DFT didn't relax. The potential has no electric fields, so a polar insulator's LO–TO splitting is missing, and the top of its spectrum may be too low.", "Dispersion: every mode's frequency in cm⁻¹ along three lines from Γ, in the reciprocal axes of the conventional cell, up to the wave that doubles the primitive cell. A point with * is interpolated."], "structure": {"cell": {"a": 5.897}, "sites": [["Na", "4a", 0, 0, 0], ["Br", "4b", 0.5, 0.5, 0.5]], "relaxed_in": "r²SCAN+rVV10", "starting_structure": "a measured one from the Crystallography Open Database"}, "values": {"has_no_imaginary_phonon_by_a_learned_potential": true, "lowest_optical_phonon_at_Γ_(negative_if_imaginary)_by_a_learned_potential_in_cm⁻¹": 139, "highest_phonon_at_Γ_without_the_LO_shift_by_a_learned_potential_in_cm⁻¹": 139, "lowest_phonon_among_the_waves_that_double_the_cell_(negative_if_imaginary)_by_a_learned_potential_in_cm⁻¹": 59, "most_imaginary_phonon_(negative_or_0_if_there_is_none)_by_a_learned_potential_in_cm⁻¹": 0, "top_of_the_phonon_spectrum_by_a_learned_potential_in_cm⁻¹": 213, "mean_phonon_frequency_by_a_learned_potential_in_cm⁻¹": 114, "ratio_of_the_lowest_phonon_gap's_upper_edge_to_its_lower_(1_if_there_is_no_gap)_by_a_learned_potential": 1.24, "zero-point_energy_by_a_learned_potential_in_meV_per_atom": 21.2, "vibrational_entropy_at_298_K_by_a_learned_potential_in_J/(K·mol_of_atoms)": 42.3, "harmonic_heat_capacity_at_298_K_by_a_learned_potential_in_J/(K·mol_of_atoms)": 24.2}, "notes_on_the_results": {"notes": ["Stability: no mode is imaginary at the wavevectors that were calculated, and the interpolation finds none between them, though it can miss a weak instability to a uniform strain.", "At Γ the optical modes are at 139 (×3) cm⁻¹. The whole spectrum's top is 213 cm⁻¹.", "On the zone's boundary, where a wave doubles the cell, the lowest mode at each point is 59 cm⁻¹ at X and 74 cm⁻¹ at L. The softest has 82% of its kinetic energy on Br and 18% on Na, and moves the atoms mostly across the wavevector. Br moves furthest.", "Branches, with each element's share of their kinetic energy: 3 from 0 to 105 cm⁻¹ (90% Br, 10% Na); 3 from 131 to 213 cm⁻¹ (90% Na, 10% Br). The gap between them is 26 cm⁻¹ wide, and the frequency of its upper edge is 1.24 times that of its lower edge.", "The mean frequency is 114 cm⁻¹. By element it is 146 for Na and 82 for Br. At 298 K the root-mean-square displacement along one axis is 0.150 Å for Na and 0.138 Å for Br.", "The zero-point energy is 21.2 meV per atom, and the vibrational free energy, with it, is −52 meV per atom at 298 K, −214 at 600 K and −489 at 1000 K. At 298 K the entropy is 42.3 and the heat capacity at constant volume 24.2 J/(K·mol of atoms), which is 97% of 3R. These leave out anharmonicity, thermal expansion and any part of the electrons or spins.", "Along (ζ, 0, 0), ζ = 0: 0 (×3), 139 (×3); ζ = 1/4*: 29 (×2), 50, 144 (×2), 181; ζ = 1/2: 44 (×2), 91, 144 (×2), 175; ζ = 3/4*: 55 (×2), 98, 146 (×2), 158; ζ = 1: 59 (×2), 89, 149 (×2), 159.", "Along (ζ, ζ, 0), ζ = 0: as above; ζ = 1/4: 36, 46, 64, 135, 143, 209; ζ = 1/2: 65, 74, 98, 132, 150, 182; ζ = 3/4: 68, 83, 86, 142, 156, 160; ζ = 1: 59 (×2), 89, 149 (×2), 159.", "Along (ζ, ζ, ζ), ζ = 0: as above; ζ = 1/8*: 29 (×2), 40, 140 (×2), 185; ζ = 1/4*: 52 (×2), 71, 139 (×2), 213; ζ = 3/8*: 67 (×2), 98, 134 (×2), 202; ζ = 1/2: 74 (×2), 105, 132 (×2), 203."]}, "run_times": {"this_calculation": ["The learned potential PET-MAD, relaxation, and finite-displacement phonons in a supercell (256 atoms, 12 displacements): 17 s on 4 vCPUs (AMD EPYC).", "phonopy, phonon spectrum and thermal properties from given force constants (2 atoms): 1 s on 4 vCPUs (AMD EPYC).", "phonopy, phonon dispersion from given force constants (2 atoms): 1 s on 4 vCPUs (AMD EPYC).", "Together these used 76 vCPU-seconds."]}}